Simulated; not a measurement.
{"formula": "Zr6Rh5Ir", "space_group": "Immm", "property": "Bader charges", "method": {"name": "r²SCAN, with Bader's analysis of the density", "program": "our DFT code", "known_error": "In our tests on over 100 crystals, our DFT code's and VASP's mean charges of an element differed by 0.01 e in the median, and by about 0.3 e at most, in perchlorates, where our DFT code's match a calculation with all the electrons."}, "notes": ["Sites are numbered by element in the order of the structure's list, and are given only where an element's atoms differ by 0.05 e or more.", "A Bader charge is not an oxidation state: in a salt it's usually smaller, and in an alloy it also counts how the atoms share the space.", "Our own script averages the atoms' charges, and gives any maximum of the density on a bond between two like atoms of a non-metal or metalloid to those atoms.", "Electrons between the atoms, as in an electride, count as an atom's unless the density has a maximum there.", "The values leave out spin–orbit coupling."], "structure": {"cell": {"a": 4.604, "b": 6.577, "c": 14.057}, "sites": [["Zr", "4g", 0, 0.2544, 0], ["Zr", "8l", 0, 0.2466, 0.3351], ["Rh", "2b", 0, 0.5, 0.5], ["Rh", "4i", 0, 0, 0.1615], ["Rh", "4j", 0.5, 0, 0.3185], ["Ir", "2c", 0.5, 0.5, 0]], "relaxed_in": "r²SCAN", "starting_structure": "a calculated one from the Alexandria database"}, "values": {"mean_charges_e": {"Zr": 1.6, "Rh": -1.5, "Ir": -2.07}, "charges_of_unlike_sites_e": {"Rh1": -1.44, "Rh2": -1.52, "Rh3": -1.52}, "mean_basin_volumes_Å3": {"Zr": 13.4, "Rh": 21.5, "Ir": 24.7}}, "ground_state": {"method": "r²SCAN", "program": "our DFT code", "energy_above_hull_meV_per_atom": 80, "magnetic_order": "none"}, "run_times": {"this_property": ["Our DFT code, r²SCAN single point with Bader charges (12 atoms, 480 k-points): 9 s on 16 vCPUs (AMD EPYC)."]}}